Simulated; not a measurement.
{"formula": "PrNi12B6", "space_group": "Cmc2_1", "property": "electric field gradients and quadrupole couplings", "method": {"name": "r²SCAN", "program": "our DFT code", "known_error": "In our tests on 74 crystals, 83 quadrupole couplings of various elements lay typically 10% from the measured ones, and within 25% four times in five, though small ones can be far off."}, "notes": ["The gradients are for atoms at rest. Vzz is the tensor's principal value of largest size. A coupling is the size of eQVzz/h, for the isotope's tabulated quadrupole moment Q (Stone, IAEA, INDC(NDS)-0833, 2021). A site's number counts its element's sites in the structure's order.", "In our tests on five metals of lanthanides with 4f in the core, each relaxed in both codes, our DFT code's and VASP's gradients at atoms other than the lanthanide and Pt differed by up to a quarter, and small ones and their asymmetries by more.", "Any hyperfine field from the 4f moments of Pr is left out.", "The remaining notes are on the crystal's structure and ground state.", "Pr is calculated as trivalent, with its 4f electrons held in the core, so their moment and levels are left out. Its PAW file is pslibrary's, regenerated with an added f projector that was set by agreement with VASP."], "caution": "Some of these results are doubtful; see the notes after them.", "structure": {"cell": {"a": 9.519, "b": 7.34, "c": 10.978}, "sites": [["Pr", "4a", 0, 0.1672, -0.0007], ["Ni", "4a", 0, 0.224, 0.3984], ["Ni", "4a", 0, 0.4294, 0.583], ["Ni", "8b", 0.1325, 0.3427, 0.2242], ["Ni", "8b", 0.1328, 0.3276, 0.7632], ["Ni", "8b", 0.1333, 0.0136, 0.2425], ["Ni", "8b", 0.1819, 0.1879, 0.5615], ["Ni", "8b", 0.1904, 0.4656, 0.4314], ["B", "4a", 0, 0.1637, 0.6658], ["B", "4a", 0, 0.487, 0.3378], ["B", "8b", 0.2058, 0.1918, 0.3771], ["B", "8b", 0.2136, 0.4625, 0.6125]], "relaxed_in": "r²SCAN", "starting_structure": "a calculated one from the Materials Project"}, "values": {"sites": {"Pr": {"Vzz_1e21_V_per_m2": null}, "Ni1": {"Vzz_1e21_V_per_m2": 3.1, "asymmetry": 0.83, "isotope": "61Ni", "quadrupole_coupling_size_MHz": 12.1, "highest_NQR_line_MHz": 6.72}, "Ni2": {"Vzz_1e21_V_per_m2": 2.47, "asymmetry": 0.16, "isotope": "61Ni", "quadrupole_coupling_size_MHz": 9.68, "highest_NQR_line_MHz": 4.86}, "Ni3": {"Vzz_1e21_V_per_m2": -1.47, "asymmetry": 0.45, "isotope": "61Ni", "quadrupole_coupling_size_MHz": 5.74, "highest_NQR_line_MHz": 2.97}, "Ni4": {"Vzz_1e21_V_per_m2": 1.72, "asymmetry": 0.95, "isotope": "61Ni", "quadrupole_coupling_size_MHz": 6.74, "highest_NQR_line_MHz": 3.84}, "Ni5": {"Vzz_1e21_V_per_m2": 2.46, "asymmetry": 0.82, "isotope": "61Ni", "quadrupole_coupling_size_MHz": 9.65, "highest_NQR_line_MHz": 5.34}, "Ni6": {"Vzz_1e21_V_per_m2": 2.67, "asymmetry": 0.56, "isotope": "61Ni", "quadrupole_coupling_size_MHz": 10.4, "highest_NQR_line_MHz": 5.49}, "Ni7": {"Vzz_1e21_V_per_m2": 2.55, "asymmetry": 0.74, "isotope": "61Ni", "quadrupole_coupling_size_MHz": 9.99, "highest_NQR_line_MHz": 5.43}, "B1": {"Vzz_1e21_V_per_m2": 0.65, "asymmetry": 0.46, "Vzz_axis": "at 76° to its shortest bond (to Ni)", "isotope": "11B", "quadrupole_coupling_size_MHz": 0.635, "highest_NQR_line_MHz": 0.328}, "B2": {"Vzz_1e21_V_per_m2": 0.66, "asymmetry": 0.46, "Vzz_axis": "at 72° to its shortest bond (to Ni)", "isotope": "11B", "quadrupole_coupling_size_MHz": 0.65, "highest_NQR_line_MHz": 0.336}, "B3": {"Vzz_1e21_V_per_m2": 0.58, "asymmetry": 0.76, "Vzz_axis": "at 65° to its shortest bond (to Ni)", "isotope": "11B", "quadrupole_coupling_size_MHz": 0.568, "highest_NQR_line_MHz": 0.31}, "B4": {"Vzz_1e21_V_per_m2": 0.63, "asymmetry": 0.37, "Vzz_axis": "at 80° to its shortest bond (to Ni)", "isotope": "11B", "quadrupole_coupling_size_MHz": 0.619, "highest_NQR_line_MHz": 0.316}}}, "ground_state": {"method": "r²SCAN", "program": "our DFT code", "energy_above_hull_meV_per_atom": 0, "magnetic_order_without_4f_moments": "none"}, "notes_on_the_results": {"notes": ["In 10²¹ V/m², Vzz comes out as −4.65 (asymmetry 0.14) at Pr. That isn't given as a value, since the 4f electrons are frozen as a round shell, which leaves out their own gradient.", "By Löwdin's projections, B1's p orbital along the axis of Vzz holds 0.90 electrons, and the two across it 0.96 each on average; B2's p orbital along the axis of Vzz holds 0.91 electrons, and the two across it 0.96 each on average; B4's p orbital along the axis of Vzz holds 0.91 electrons, and the two across it 0.97 each on average. These counts move charge from anions to cations, so they compare only between sites with like neighbours, and to about 0.03 electron. In our tests an imbalance of under 0.2 electron followed the gradient poorly.", "The gradient at Ni1, Ni2, Ni3, Ni4, Ni5, Ni6 and Ni7 is less sure than the known error says. In our repeats of gradients over 0.3 × 10²¹ V/m² that passed our other checks, our DFT code's and VASP's sizes differed by over a quarter at 17 of 48 sites of Ni and 12 of 44 of Ir, against 4% of all others.", "At Ni1, Ni2, Ni3, Ni4, Ni5, Ni6 and Ni7, a coarser mesh of k-points may change the gradient by up to a quarter, or by 0.04 × 10²¹ V/m² where it is small.", "Where the asymmetry is near 1, Vzz's sign and axis say little."]}, "run_times": {"this_property": ["Our DFT code, r²SCAN single point with electric field gradients, 2 runs (38 atoms): 79 s (144 k-points) and 3.5 min (288 k-points) on 16 vCPUs.", "Our DFT code, r²SCAN single point (38 atoms, 256 k-points): 2.4 min on 16 vCPUs (AMD EPYC).", "Together these used 1.9 vCPU-hours."]}}